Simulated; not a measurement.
{"formula": "Hf3N", "space_group": "P6_322", "property": "electron–phonon coupling and superconductivity", "method": {"name": "Harmonic phonons and their coupling to the electrons by linear response in PBEsol, with spin–orbit coupling, and then the isotropic Eliashberg equations, with an assumed μ* of 0.13, the conventional value (arXiv:cond-mat/9604124), which we take at the phonons' root mean square energy", "program": "dft", "known_error": "In our tests on 11 heavy superconductors it gave 0.4 to 3.4 times the measured transition temperatures, and typically 0.8 times."}, "notes": ["The mesh of phonons stands for a supercell 11 Å wide. The electrons' smearing of 0.4 eV, with which the phonons were calculated, can hide a weak charge-density wave. For the sums over the Fermi surface, the phonons and their coupling were interpolated onto a much denser mesh.", "With an eighth of the points on the mesh for the Fermi surface, λ comes out within 1%. The full mesh's density of states is within 3% of the converged one. The phonons' own mesh wasn't refined. At q = (0, 0, 0.5) and q = (0.5, 0, 0.5) in the reciprocal axes of the cell that is given, where a distortion would double the primitive cell, the phonons are merely interpolated, so an instability there could be missed.", "A transition temperature of zero means that none was found down to 0.1 K.", "It's in PBEsol since we don't run r²SCAN's linear response with spin–orbit coupling."], "caution": "Some of these results are doubtful; see the notes after them.", "values": {"electron_phonon_coupling_lambda": 0.19, "lambda_by_the_element_that_moves": {"Hf": 0.17, "N": 0.02}, "three_lowest_branches_share_of_lambda_percent": 27, "most_strongly_coupled_share_of_the_zone_that_gives_half_of_lambda_percent": 21, "superconducting_temperature_K": 0.0, "superconducting_temperature_at_other_mu_star_K": {"0.10": 0, "0.16": 0}, "superconducting_temperature_anisotropic_K": 0.0, "sommerfeld_coefficient_with_phonon_enhancement_mJ_per_K2_per_mol_of_formula_units": 3.2, "states_of_both_spins_at_fermi_level_per_eV_per_atom": 0.28, "plasma_energy_eV": 2.1, "root_mean_square_fermi_speed_1e6_m_per_s": 0.31, "coupling_weighted_logarithmic_mean_phonon_energy_meV": 15, "coupling_weighted_root_mean_square_phonon_energy_meV": 25, "lambda_times_mean_square_phonon_energy_meV2": 120, "phonon_energy_below_which_half_of_lambda_lies_meV": 15, "highest_phonon_energy_meV": 68}, "structure": {"cell": {"a": 5.562, "c": 5.187}, "sites": [["Hf", "6g", 0.3464, 0, 0], ["N", "2c", "1/3", "2/3", 0.25]], "relaxed_in": "r²SCAN", "starting_structure": "a calculated one from the Alexandria database"}, "ground_state": {"method": "r²SCAN", "program": "dft", "energy_above_hull_meV_per_atom": 0, "magnetic_order": "none"}, "notes_on_the_results": {"notes": ["The values aren't for the structure given, but for the one to which it relaxes again in PBEsol without spin–orbit coupling, where its volume is 2.2% smaller."]}, "run_times": {"this_property": ["PBEsol single point, 2 runs (8 atoms): 7 s (80 k-points) and 20 s (810 k-points) on 4 vCPUs (AMD EPYC).", "PBEsol relaxation (8 atoms, 7×7×7 k-mesh, 5 steps): 20 s on 4 vCPUs (AMD EPYC).", "PBEsol+SOC DFPT electron–phonon coupling with its ground state, Boltzmann resistivity and Eliashberg equations (8 atoms, 324 k-points, 12-point q-mesh, 6,144-point fine k- and q-mesh): 47 min on 60 vCPUs (Intel Xeon).", "Together these used 47 vCPU-hours."]}}